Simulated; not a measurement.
{"material": "amorphous SiO₂/largely crystalline HfO₂ with an oxide layer of 75% Mg and 25% Y", "family": "dipole layers between amorphous silica and largely crystalline hafnia", "design": {"dopant": "Mg", "codopant": "Y", "share": 25}, "added_cations_1e14_per_cm2": {"Mg": 5.44, "Y": 1.81}, "method": "Learned potentials made this structure. NEP89 quenched the two films, and PET-MAD relaxed them, and then, with every mass set to 25 u, melted the middle of the stack at 5000 K, held it at 3200 K for 4.5 ps, cooled it to 1400 K in 9 ps and then to 100 K, and relaxed it. r²SCAN at 500 eV (PAW, Γ point, dipole correction) then relaxed it for up to 12 steps, towards 0.12 eV/Å. Atoms tagged 0 stayed where the potentials put them, and those tagged 2 moved as one body. The undoped stacks' and crystalline oxides' values were calculated beforehand in the DFT code, with the same PAW files. A threshold shift is the vacuum step of a blank, which is the same stack with a layer of HfO₂, less this stack's.", "check_against_measurements": "This method missed its check: for six elements, differences between mean shifts were 0.32 V off, where 0.25 was allowed and predicting no change gives 0.44. That supports a large change's direction, and not its size. The other quantities are unchecked. Measured with Y alone, in other stacks: −0.14 V for 0.1 nm of its oxide, and −0.22 V for 0.7 nm (Zheng et al., IEEE Transactions on Electron Devices, 2022).", "limits": "There is no silicon channel, gate metal or fixed charge, and the layer was put at the interface by hand. The potentials have no explicit long-range electrostatics. PET-MAD's energies favour large dipoles more than r²SCAN's do, so it probably exaggerates differences between layers. The slab's free faces can set its gap. The melt's height is fixed by an assumed volume for each oxide, which the added thickness mostly repeats.", "note": "This is one small glass. Its step scatters from glass to glass by 0.6 to 1.2 V, depending on the layer, so only the mean of many is a prediction. A state's shares are as the DFT code divides it among the atoms, and another division would give other shares.", "zero_of_the_shifts": "The blank only adds HfO₂ to HfO₂, which should shift nothing, yet its vacuum step lies 0.26 ± 0.05 V from that of the stack with no layer, for an unknown cause. So the zero of these shifts is unsure by about that much, and those from the blank were mostly more negative than the measured ones.", "threshold_shift_of_all_cells_V": {"mean": -0.3, "standard_error": 0.068, "cells": 128, "mean_from_the_stack_with_no_layer": -0.035}, "r2SCAN": {"vacuum_step_hafnia_less_silica_eV": -0.383, "slab_gap_eV": 4.353, "highest_filled_state_shares": {"O": 0.95, "Si": 0.0, "Hf": 0.04, "Mg": 0.0, "Y": 0.0}, "lowest_empty_state_shares": {"O": 0.61, "Si": 0.1, "Hf": 0.17, "Mg": 0.11, "Y": 0.01}, "threshold_shift_V": -1.54, "largest_force_left_eV_per_angstrom": 0.094, "dopants": {"Mg": {"effective_coordination_number": 4.39, "oxygen_bond_angstrom": 2.051, "share_of_its_oxygens_on_Si": 0.28, "share_of_its_oxygens_on_Hf": 0.84}, "Y": {"effective_coordination_number": 5.08, "oxygen_bond_angstrom": 2.274, "share_of_its_oxygens_on_Si": 0.0, "share_of_its_oxygens_on_Hf": 1.0}}, "Si_O_Si_bridges": 44, "oxygens_on_one_Si": 8, "O_O_bonds": 0}, "structure_from_the_learned_potentials": {"cell_angstrom": [10.5, 10.5, 28.0], "elements": "O O O O O Si O Si O O O O Si O Si O Si O Si O O O O Si O Si Si Si O Si O O O Si O Si Si O Si Si O O Si O O Si O Si O O O O O O O Si Si O O O O Si O O O O O O Si O O Si O O O O Hf O Hf Hf Hf Hf O O O O O O O Hf O O O O O O Hf O Hf Hf O O O O O O Hf O O O O Hf O Hf O O O Hf O Hf O O O O Hf O O O O O Hf Hf Hf O O Hf Hf O O Hf O Hf Hf Hf Mg O O Mg Mg O O O O Mg Y O Y Mg Mg O O", "tags": "11101000101010011001111111101001000111111101001000110011101000000100001011211122222121222121112122121111212211212121222222112212221211111211211211111111111111111", "positions_angstrom": [[3.606, 2.068, 9.851], [2.646, 7.87, 10.042], [9.08, 7.202, 11.565], [7.817, 4.798, 7.98], [0.604, 5.181, 11.522], [1.522, 1.25, 6.229], [5.402, 3.393, 7.723], [4.64, 0.647, 6.36], [6.347, 0.148, 12.973], [2.52, 8.545, 5.409], [4.179, 4.513, 9.827], [1.077, 5.396, 6.71], [4.313, 0.692, 9.382], [9.558, 6.74, 7.941], [8.636, 4.002, 6.824], [9.624, 1.2, 9.643], [3.147, 8.143, 11.605], [3.071, 0.876, 6.115], [10.462, 2.067, 8.583], [4.521, 9.006, 11.699], [1.419, 0.853, 13.679], [7.572, 6.945, 9.477], [4.379, 1.93, 14.668], [9.49, 5.635, 11.663], [0.004, 2.546, 11.904], [0.863, 9.949, 13.063], [5.867, 9.885, 11.605], [1.106, 8.886, 6.127], [8.996, 4.986, 13.01], [4.436, 5.568, 5.728], [0.708, 10.421, 5.666], [0.792, 3.158, 9.542], [4.964, 9.688, 5.727], [10.241, 6.297, 6.522], [1.336, 2.779, 5.624], [7.476, 1.318, 13.234], [3.84, 3.286, 10.848], [8.137, 1.505, 11.753], [5.09, 3.029, 13.668], [9.636, 1.226, 11.273], [3.431, 6.738, 12.358], [9.109, 4.978, 10.203], [2.011, 4.146, 6.256], [10.325, 10.41, 11.861], [1.316, 8.785, 7.753], [4.153, 4.334, 8.208], [2.437, 3.667, 11.633], [5.995, 3.208, 6.199], [0.04, 7.7, 5.744], [4.352, 5.691, 7.349], [1.973, 8.98, 12.378], [0.069, 9.165, 14.234], [7.597, 3.036, 6.093], [9.241, 5.176, 5.854], [3.036, 10.214, 9.302], [0.911, 3.619, 11.049], [7.532, 7.451, 11.009], [9.753, 3.099, 7.565], [7.143, 9.007, 11.128], [5.626, 4.54, 5.334], [3.855, 8.33, 7.648], [4.02, 8.399, 6.018], [4.667, 7.1, 5.282], [5.421, 1.825, 5.595], [1.115, 1.322, 7.774], [5.509, 0.427, 10.43], [2.792, 3.655, 7.609], [5.012, 0.698, 7.945], [2.661, 8.774, 8.67], [3.067, 4.83, 5.214], [4.815, 2.876, 12.051], [8.626, 5.834, 8.91], [4.68, 4.562, 13.986], [1.902, 0.394, 19.159], [2.003, 1.971, 22.785], [2.38, 9.572, 15.474], [9.294, 5.512, 14.976], [0.36, 5.566, 16.746], [7.253, 8.369, 22.358], [2.001, 5.782, 21.262], [0.252, 8.37, 22.36], [0.253, 3.118, 22.36], [7.253, 6.896, 20.97], [3.439, 8.428, 18.102], [0.252, 9.62, 20.775], [1.804, 3.091, 15.018], [0.253, 1.647, 20.97], [5.504, 7.224, 22.784], [0.253, 4.37, 20.777], [5.597, 6.351, 13.557], [9.0, 9.663, 22.731], [5.372, 5.712, 19.118], [1.381, 3.026, 18.643], [3.529, 4.616, 17.181], [9.002, 1.971, 22.783], [9.272, 5.976, 19.21], [3.753, 8.368, 22.361], [7.252, 1.646, 20.969], [2.572, 1.318, 15.401], [5.502, 5.782, 21.262], [3.327, 1.647, 17.317], [9.194, 0.26, 19.142], [8.049, 5.378, 16.931], [9.201, 7.547, 15.624], [2.002, 7.222, 22.786], [0.274, 8.86, 17.225], [5.501, 0.533, 21.259], [9.002, 7.222, 22.785], [5.555, 0.246, 19.161], [2.028, 5.665, 19.101], [3.75, 4.368, 20.779], [4.09, 8.532, 15.861], [7.252, 9.619, 20.774], [0.909, 7.863, 15.646], [3.75, 9.618, 20.776], [5.343, 7.099, 16.794], [2.0, 9.664, 22.734], [2.002, 0.533, 21.26], [0.253, 6.896, 20.971], [9.002, 0.534, 21.259], [5.502, 1.973, 22.784], [5.502, 4.414, 22.736], [8.708, 1.104, 14.283], [9.29, 3.018, 18.128], [7.252, 3.118, 22.36], [3.752, 1.646, 20.971], [7.216, 6.197, 14.643], [3.752, 6.895, 20.974], [7.25, 4.369, 20.777], [1.999, 4.413, 22.737], [0.149, 4.708, 18.51], [9.003, 5.783, 21.261], [3.775, 10.315, 18.5], [6.773, 2.962, 16.614], [5.265, 2.852, 18.79], [3.814, 6.451, 18.103], [3.446, 3.396, 18.71], [9.002, 4.412, 22.733], [7.764, 0.375, 16.684], [8.521, 2.216, 16.307], [5.503, 9.664, 22.733], [0.253, 1.344, 18.415], [7.373, 7.134, 16.6], [3.752, 3.118, 22.361], [9.359, 9.917, 15.797], [9.501, 3.545, 15.158], [5.084, 8.095, 14.241], [2.027, 5.576, 12.862], [7.333, 10.159, 18.552], [2.72, 6.918, 16.088], [4.813, 10.197, 16.644], [6.678, 2.645, 13.743], [0.059, 1.112, 16.454], [2.038, 4.926, 15.828], [9.85, 8.291, 19.014], [7.906, 8.345, 18.075], [6.946, 4.153, 18.501], [5.488, 1.532, 16.595], [0.127, 2.368, 14.095], [0.814, 6.074, 14.318], [6.489, 6.552, 11.833]]}, "structure_after_r2SCAN": {"cell_angstrom": [10.5, 10.5, 28.0], "elements": "O O O O O Si O Si O O O O Si O Si O Si O Si O O O O Si O Si Si Si O Si O O O Si O Si Si O Si Si O O Si O O Si O Si O O O O O O O Si Si O O O O Si O O O O O O Si O O Si O O O O Hf O Hf Hf Hf Hf O O O O O O O Hf O O O O O O Hf O Hf Hf O O O O O O Hf O O O O Hf O Hf O O O Hf O Hf O O O O Hf O O O O O Hf Hf Hf O O Hf Hf O O Hf O Hf Hf Hf Mg O O Mg Mg O O O O Mg Y O Y Mg Mg O O", "tags": "11101000101010011001111111101001000111111101001000110011101000000100001011211122222121222121112122121111212211212121222222112212221211111211211211111111111111111", "positions_angstrom": [[3.598, 2.051, 9.829], [2.627, 7.824, 10.0], [8.992, 7.097, 11.619], [7.817, 4.798, 7.98], [0.538, 5.108, 11.546], [1.522, 1.25, 6.229], [5.402, 3.393, 7.723], [4.64, 0.647, 6.36], [6.256, 0.066, 12.961], [2.52, 8.545, 5.409], [4.158, 4.492, 9.828], [1.077, 5.396, 6.71], [4.303, 0.678, 9.381], [9.558, 6.74, 7.941], [8.636, 4.002, 6.824], [9.592, 1.188, 9.606], [3.09, 8.063, 11.576], [3.071, 0.876, 6.115], [10.462, 2.067, 8.583], [4.458, 8.923, 11.683], [1.33, 0.727, 13.626], [7.58, 6.949, 9.458], [4.225, 1.847, 14.628], [9.413, 5.53, 11.674], [-0.044, 2.46, 11.881], [0.771, 9.837, 13.003], [5.806, 9.802, 11.598], [1.106, 8.886, 6.127], [8.887, 4.8, 12.949], [4.436, 5.568, 5.728], [0.708, 10.421, 5.666], [0.783, 3.143, 9.546], [4.964, 9.688, 5.727], [10.241, 6.297, 6.522], [1.336, 2.779, 5.624], [7.39, 1.224, 13.202], [3.811, 3.258, 10.852], [8.073, 1.427, 11.725], [5.003, 2.925, 13.679], [9.573, 1.16, 11.239], [3.356, 6.649, 12.323], [9.08, 4.94, 10.176], [2.011, 4.146, 6.256], [10.254, 10.321, 11.789], [1.316, 8.785, 7.753], [4.153, 4.334, 8.208], [2.398, 3.616, 11.629], [5.995, 3.208, 6.199], [0.04, 7.7, 5.744], [4.352, 5.691, 7.349], [1.893, 8.878, 12.32], [-0.028, 9.027, 14.147], [7.597, 3.036, 6.093], [9.241, 5.176, 5.854], [3.02, 10.207, 9.3], [0.867, 3.557, 11.068], [7.472, 7.38, 11.01], [9.753, 3.099, 7.565], [7.095, 8.933, 11.148], [5.626, 4.54, 5.334], [3.855, 8.33, 7.648], [4.02, 8.399, 6.018], [4.667, 7.1, 5.282], [5.421, 1.825, 5.595], [1.115, 1.322, 7.774], [5.476, 0.357, 10.422], [2.792, 3.655, 7.609], [5.012, 0.698, 7.945], [2.661, 8.774, 8.67], [3.067, 4.83, 5.214], [4.774, 2.82, 12.036], [8.626, 5.834, 8.91], [4.606, 4.472, 13.974], [1.688, 0.146, 19.102], [1.78, 1.704, 22.722], [2.25, 9.417, 15.424], [9.13, 5.346, 14.932], [0.158, 5.355, 16.716], [7.029, 8.101, 22.295], [1.778, 5.515, 21.2], [0.029, 8.102, 22.298], [0.029, 2.851, 22.297], [7.03, 6.628, 20.907], [3.255, 8.218, 18.022], [0.028, 9.353, 20.713], [1.665, 2.94, 14.992], [0.03, 1.38, 20.907], [5.28, 6.956, 22.721], [0.03, 4.103, 20.715], [5.465, 6.26, 13.451], [8.777, 9.395, 22.668], [5.122, 5.433, 19.057], [1.223, 2.802, 18.629], [3.297, 4.409, 17.141], [8.778, 1.704, 22.721], [8.996, 5.638, 19.136], [3.53, 8.101, 22.298], [7.028, 1.379, 20.907], [2.441, 1.176, 15.38], [5.278, 5.515, 21.199], [3.143, 1.457, 17.325], [9.013, 0.02, 19.083], [7.818, 5.276, 16.781], [9.085, 7.397, 15.543], [1.779, 6.955, 22.723], [0.128, 8.667, 17.184], [5.278, 0.266, 21.197], [8.779, 6.954, 22.723], [5.358, 0.045, 19.092], [1.821, 5.476, 19.05], [3.527, 4.101, 20.716], [3.953, 8.392, 15.832], [7.028, 9.352, 20.711], [0.773, 7.716, 15.581], [3.527, 9.351, 20.714], [5.172, 6.919, 16.757], [1.776, 9.396, 22.671], [1.778, 0.266, 21.198], [0.029, 6.629, 20.908], [8.779, 0.266, 21.196], [5.279, 1.705, 22.722], [5.278, 4.147, 22.673], [8.625, 0.961, 14.23], [9.137, 2.798, 18.05], [7.029, 2.851, 22.298], [3.529, 1.379, 20.908], [7.108, 6.116, 14.479], [3.528, 6.628, 20.911], [7.027, 4.102, 20.714], [1.776, 4.146, 22.674], [-0.026, 4.464, 18.468], [8.779, 5.515, 21.198], [3.56, 10.081, 18.477], [6.644, 2.776, 16.579], [5.117, 2.662, 18.627], [3.621, 6.239, 18.022], [3.279, 3.209, 18.696], [8.778, 4.144, 22.671], [7.745, 0.144, 16.644], [8.354, 2.013, 16.231], [5.279, 9.397, 22.67], [0.072, 1.127, 18.357], [7.181, 7.035, 16.43], [3.529, 2.85, 22.299], [9.289, 9.76, 15.718], [9.351, 3.383, 15.133], [5.015, 7.98, 14.24], [1.953, 5.497, 12.894], [7.154, 9.933, 18.478], [2.567, 6.738, 16.0], [4.659, 10.052, 16.63], [6.598, 2.539, 13.742], [0.024, 0.941, 16.377], [1.834, 4.753, 15.806], [9.643, 8.048, 18.932], [7.718, 8.115, 18.001], [6.836, 4.045, 18.417], [5.229, 1.491, 16.906], [0.013, 2.22, 14.104], [0.658, 5.925, 14.284], [6.371, 6.465, 11.727]]}, "run_times": ["melt and quench of 2 cells with the learned potential PET-MAD, 64 runs (161 atoms): 2,203 to 5,291 s each on 4 vCPUs (AMD EPYC, Intel Xeon).", "r²SCAN relaxation, 128 runs (161 atoms): 107 to 1,640 s each on 16 vCPUs (AMD EPYC, Intel Xeon).", "HSE06 single point, 4 runs (161 atoms): 355 to 599 s each on 16 vCPUs (AMD EPYC)."]}